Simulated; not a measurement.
{"formula": "MgSb2Te4", "space_group": "R-3m", "property": "one free layer's structure and bands, and the energy to peel it off the crystal", "method": {"name": "r²SCAN+rVV10, with HSE06 for the gap that is marked so", "program": "dft", "known_error": "In our tests its exfoliation energies lay within the wide scatter of measurements for three crystals and 35% under the one measurement for a fourth, the gaps of 11 monolayers were on average a fifth narrower than tunnelling spectra give on a substrate (which itself narrows them), and the ionisation energies of three dichalcogenides were within 0.15 eV of the usual values on a substrate, so that with the narrow gaps their affinities came out 0.4 to 0.6 eV too large, while wide-gap BN's ionisation energy was 1.5 eV too small. Those tests were all without HSE06."}, "notes": ["Here k is in the reciprocal vectors of the layer's cell.", "The layer's other figures leave out spin–orbit coupling.", "The shortest contact between the crystal's layers is Te–Te.", "The layer was relaxed with about 14 Å of vacuum between its images, keeping its symmetry, and wasn't tested for distortions or unstable vibrations. Its cell is converged to about 0.3% by its stress, with any steps made between relaxations in fixed cells.", "The space group and the ground state are the bulk crystal's, as are the sizes of the errors in the later notes, though their warnings about the method hold for the layer too.", "The remaining notes are on the crystal's structure and ground state.", "The ground state's two gaps alone don't show whether spin–orbit coupling has inverted the bands.", "Without spin–orbit coupling, a narrow gap in r²SCAN+rVV10 of a compound of Sb, Te, Hg or Tl can be too wide as well as too narrow.", "With spin–orbit coupling a gap in r²SCAN+rVV10 is usually too narrow, unless the bands are inverted, so it needn't be nearer the real one than the gap without."], "caution": "Some of these results are doubtful; see the notes after them.", "values": {"exfoliation_energy_meV_per_Å2": 19.2, "exfoliation_energy_meV_per_atom": 44, "layer_band_gap_eV": 1.02, "layer_gap_is_direct": false, "layer_least_direct_gap_eV": 1.14, "layer_valence_top_at": "a point near k = (0.08, 0.05)", "layer_conduction_bottom_at": "Γ", "layer_band_gap_hse06_eV": 1.18, "layer_band_gap_with_spin_orbit_eV": 0.78, "layer_ionisation_energy_eV": 4.95, "layer_electron_affinity_eV": 3.93, "layer_magnetic_order": "none", "layer_thickness_between_outermost_nuclei_Å": 10.71, "layer_strain_when_freed_percent": -0.3, "layer_spacing_in_the_crystal_Å": 13.75, "shortest_contact_between_layers_Å": 3.94}, "structure": {"free_layer": {"layer_group_in_its_standard_setting": "p-3m1", "cell": {"a": 4.267, "b": 4.267, "gamma": 120.0}, "columns": ["element", "x", "y", "height_Å"], "atoms": [["Mg", 0.0, 0.0, 0.0], ["Sb", 0.6667, 0.3333, -3.688], ["Sb", 0.3333, 0.6667, 3.688], ["Te", 0.0, 0.0, -5.354], ["Te", 0.3333, 0.6667, -1.644], ["Te", 0.6667, 0.3333, 1.644], ["Te", 0.0, 0.0, 5.354]], "relaxed_in": "r²SCAN+rVV10"}, "bulk_crystal": {"cell": {"a": 4.28, "c": 41.26}, "sites": [["Mg", "3a", 0, 0, 0], ["Sb", "6c", 0, 0, 0.4224], ["Te", "6c", 0, 0, 0.1295], ["Te", "6c", 0, 0, 0.2936]], "relaxed_in": "r²SCAN+rVV10", "starting_structure": "a calculated one from the Alexandria database"}}, "ground_state": {"method": "r²SCAN+rVV10", "program": "dft", "energy_above_hull_meV_per_atom": 14, "magnetic_order": "none"}, "notes_on_the_results": {"notes": ["Where the edges lie is less sure than the gap, since other valleys may come close.", "In HSE06, by the DFT code, at the same positions and without spin–orbit coupling, the layer's gap is 1.18 eV, indirect by 0.18 eV. The crystal's gap in HSE06 is 0.77 eV.", "In the DFT code's r²SCAN+rVV10, the layer's gap is 0.78 eV with spin–orbit coupling and 1.02 eV without."]}, "run_times": {"this_property": ["r²SCAN+rVV10 single point, 7 runs (7 atoms): from 7 s (25 k-points, cell with vacuum) to 18 s (192 k-points) on 4 vCPUs (AMD EPYC), summing to 85 s.", "r²SCAN+rVV10 single point (7 atoms, 192 k-points): 11 s on 16 vCPUs (AMD EPYC).", "r²SCAN+rVV10 relaxation in a fixed cell, 3 runs (7 atoms, 64 k-points, cell with vacuum): from 16 s (4 steps) to 16 s (6 steps) on 4 vCPUs (AMD EPYC), summing to 48 s.", "r²SCAN+rVV10 single point with band energies, 8 runs (7 atoms, cell with vacuum): from 15 s (27 k-points, bands at 34 k-points) to 18 s (27 k-points, bands at 36 k-points) on 4 vCPUs (AMD EPYC), summing to 2.2 min.", "HSE06 single point with band energies, 2 runs (7 atoms): 31 s (100 k-points, bands at 3 k-points) and 56 s (98 k-points, bands at 7 k-points, cell with vacuum) on 16 vCPUs (AMD EPYC).", "r²SCAN+rVV10+SOC single point with band energies, 2 runs (7 atoms, 25 k-points, cell with vacuum): 11 s (with a search for the band edges over many further k-points) and 13 s (bands at 10 k-points) on 16 vCPUs (AMD EPYC).", "Together these used 50 vCPU-minutes."]}}